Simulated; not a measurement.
{"formula": "Rb3W2Cl9", "space_group": "P6_3/mmc", "property": "dielectric response", "method": {"name": "r²SCAN+U+rVV10 (U = 3 eV on W) finite displacements for the vibrations and the Born charges, by forces and Berry phases, and HSE06 perturbation theory for the electronic permittivity, at 0 K, in its magnetic order and averaged over that order's domains", "program": "dft", "known_error": "In our tests of this method on magnetic insulators in which HSE06 gave a value, most of them with a U, the electronic permittivity was typically 5% from the measured one (12 crystals, whose mean errors reached 10%), and the static one typically 7% (15, many measured at room temperature, whose mean errors reached 21%), but no tested crystal had a moment on a 4d or 5d metal."}, "notes": ["The indices and the reflectance, at normal incidence, hold well below the gap and above the vibrations, and the polarisability is by Clausius and Mossotti's relation. A single permittivity is a mean over directions, and the single index and the reflectance follow from the mean electronic permittivity. The principal indices are listed lowest first, and the birefringence is their spread.", "Tensors have x along a and y in the plane of a and b, and a Born tensor is that of the atom at its site's listed position, with a row for each direction of the field. An element's sites are numbered in the structure's order.", "The listed frequencies are harmonic, at Γ and transverse, with each degenerate set given once. Stability away from Γ wasn't calculated.", "The values leave out spin–orbit coupling.", "The remaining notes are on the crystal's structure and ground state.", "The magnetic orders were compared without spin–orbit coupling, which is strong on W, and can change which is lowest.", "r²SCAN+U+rVV10 can choose the wrong magnetic order, or give one to a crystal that really has none."], "caution": "Some of these results are doubtful; see the notes after them.", "structure": {"cell": {"a": 7.056, "c": 17.546}, "sites": [["Rb", "2b", 0, 0, 0.25], ["Rb", "4f", "1/3", "2/3", 0.0697], ["W", "4f", "1/3", "2/3", 0.6651], ["Cl", "6h", 0.4993, 0.9986, 0.25], ["Cl", "12k", 0.1698, 0.3396, 0.5888]], "relaxed_in": "r²SCAN+U+rVV10 (U = 3 eV on W)", "starting_structure": "a calculated one from the Materials Cloud three-dimensional crystals database, as copied in the data set Massive Atomic Diversity"}, "values": {"static_permittivity": 6.01, "electronic_permittivity": 3.11, "ionic_permittivity": 2.9, "refractive_index": 1.76, "principal_refractive_indices": [1.713, 1.713, 1.863], "birefringence": 0.15, "reflectance_below_the_gap": 0.076, "electronic_polarisability_Å3_per_formula_unit": 37.3, "static_permittivity_tensor": [[5.81, 0, 0], [0, 5.81, 0], [0, 0, 6.41]], "electronic_permittivity_tensor": [[2.93, 0, 0], [0, 2.93, 0], [0, 0, 3.47]], "born_charges_e": [{"site": "Rb1", "mean": 1.21, "tensor": [[1.32, 0, 0], [0, 1.32, 0], [0, 0, 0.99]]}, {"site": "Rb2", "mean": 1.32, "tensor": [[1.26, 0, 0], [0, 1.26, 0], [0, 0, 1.44]]}, {"site": "W", "mean": 2.26, "tensor": [[2.08, 0, 0], [0, 2.08, 0], [0, 0, 2.62]]}, {"site": "Cl1", "mean": -0.87, "tensor": [[-0.39, 0, 0], [0, -1.31, 0], [0, 0, -0.92]]}, {"site": "Cl2", "mean": -0.96, "tensor": [[-0.62, 0, 0], [0, -1.2, -0.39], [0, -0.49, -1.06]]}], "infrared_active_frequencies_cm-1": [52, 57, 67, 70, 92, 139, 152, 153, 227, 266, 309, 318], "permittivity_that_each_adds": [0.59, 0.2, 0.84, 0.45, 0.11, 0.07, 0.06, 0.17, 0.09, 0.07, 0.17, 0.07], "other_optical_frequencies_cm-1": [23, 25, 36, 39, 41, 49, 56, 57, 57, 61, 63, 64, 66, 67, 80, 82, 87, 89, 92, 120, 124, 129, 131, 142, 144, 146, 151, 162, 162, 164, 206, 206, 237, 266, 287, 287, 300, 303, 306, 333, 334, 337], "highest_polar_longitudinal_frequency_cm-1": 329}, "ground_state": {"method": "r²SCAN+U+rVV10", "program": "dft", "energy_above_hull_meV_per_atom": 0, "magnetic_order": "antiferromagnetic"}, "notes_on_the_results": {"notes": ["Those differ slightly, which adds to the error of any difference between the runs, and can by itself fail a check.", "Perturbation theory here doesn't take r²SCAN with spin, so the electronic permittivity is HSE06's, on the same structure. The field's k-mesh was a little too coarse. So HSE06's response is corrected by half of the change that PBEsol+U shows from that mesh to a converged one, since HSE06's electronic permittivity changed by about that share in our tests. Uncorrected, the mean electronic permittivity is 3.10.", "Of the 2.90 that the ions add to the mean permittivity, 0.84 comes from the vibration at 67 cm⁻¹ (kinetic energy 82% Rb and 11% W), 0.59 from that at 52 cm⁻¹ (79% Rb and 12% Cl) and 0.45 from that at 70 cm⁻¹ (86% Rb). The polar vibrations' mean frequency, weighted by what each adds and taken over inverse squares, is 70 cm⁻¹.", "The lowest optical vibration's kinetic energy is 42% Cl, 40% Rb and 17% W, and the highest one's 89% Cl and 11% W.", "The structure's symmetry forbids piezoelectricity.", "For comparison, the crystal was relaxed again and calculated wholly in PBEsol, with a U of 6.2 eV on W, without dispersion forces. Its volume there is 5.8% larger. Its gap on the k-mesh is then 4.21 eV. That gives a mean electronic permittivity of 2.92 and a static one of 8.07, with the lowest vibration at 6 cm⁻¹. That relaxation, and any run in PBEsol with phonons or Berry phases, count in this record's times, but not in its values.", "The remaining notes are on the crystal's structure and ground state.", "The crystal's relaxation began in space group P6_3/m with 28 atoms in the primitive cell, and ended within 0.03 Å of the higher symmetry of space group P6_3/mmc.", "The lowest calculated mixture of competing phases rests on the fitted energy of W, with which that metal's compounds are usually off by 0.1 eV for each of its atoms, and seldom by over 0.3. Alloys and other metal-rich compounds of W are left out in r²SCAN+U+rVV10, and one of them might lower the mixture.", "A U works against bonds between atoms of Mo or W, and favours moments in their place. In this crystal, atoms of Mo or W have moments, and their polyhedra share edges or faces. Not all such neighbours really bond. But if these do, their moments, their couplings and the gap may be false, and a form with shorter bonds may be more stable.", "The ground state's band edges weren't searched for again with spin–orbit coupling, so its gap with that may be too wide.", "The gap in r²SCAN+U+rVV10 may be too narrow, but a U on Mo or W can also open a gap in a crystal that is really a metal."]}, "run_times": {"this_property": ["r²SCAN+U+rVV10 finite-difference Γ-point phonons with their ground state (56 atoms, 8 k-points, spin-polarised): 34 min on 16 vCPUs (Intel Xeon).", "r²SCAN+U+rVV10 single point with Berry-phase polarisation, 47 runs (56 atoms, 16 k-points, spin-polarised): 27 s to 3.0 min each on 16 vCPUs, summing to 61 min.", "HSE06 single point (56 atoms, 2 k-points, spin-polarised): 34 s on 16 vCPUs (AMD EPYC).", "HSE06 DFPT permittivity and Born charges with their ground state (56 atoms, 2 k-points, spin-polarised): 46 min on 32 vCPUs (AMD EPYC).", "PBEsol+U single point, 2 runs (56 atoms, spin-polarised): 19 s (8 k-points) and 29 s (36 k-points) on 16 vCPUs (AMD EPYC).", "PBEsol+U single point with band energies, 4 runs (56 atoms, spin-polarised): from 58 s (36 k-points, bands at 37 k-points) to 2.1 min (36 k-points, bands at 34 k-points) on 16 vCPUs, summing to 6.4 min.", "PBEsol+U DFPT permittivity and Born charges with their ground state (56 atoms, 2 k-points, spin-polarised): 3.4 min on 16 vCPUs (AMD EPYC).", "PBEsol+U DFPT permittivity and Born charges with their ground state (56 atoms, 8 k-points, further k-points of its own for the field's response, spin-polarised): 3.4 min on 16 vCPUs (Intel Xeon).", "PBEsol+U relaxation, 2 runs (56 atoms, spin-polarised): 38 s (24 k-points, 2 steps) and 46 s (8 k-points, 7 steps) on 16 vCPUs (AMD EPYC).", "PBEsol+U DFPT Γ-point phonons, permittivity and Born charges with their ground state (56 atoms, 6 k-points, further k-points of its own for the field's response, spin-polarised): 8.3 min on 16 vCPUs (AMD EPYC).", "Together these used 56 vCPU-hours."]}}